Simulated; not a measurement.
{"formula": "Cd3ZnS4", "space_group": "P-43m", "property": "surface energy and band edges", "of": {"face": "(3 3 1)", "terminations": ["S, with S (out of 3 S) at 0.21 Å, 2 Cd (out of Cd3Zn) at 0.45 Å and S at 1.32 Å beneath it as cut", "CdZn (out of Cd3Zn), with 2 S (out of 3 S) at 0.31 Å and Cd3Zn at 1.32 Å beneath it as cut"]}, "method": {"name": "r²SCAN on a slab", "program": "dft"}, "notes": ["The cut isn't flat, but goes round some atoms.", "The cut breaks 6.2 Cd–S (2.54 Å) and 2.1 Zn–S (2.36 Å) bonds per nm², for the two new faces together.", "The slab's two sides differ, so its energy and stress are their means, and any pair of numbers is in the order of the terminations.", "The slab is bare and stoichiometric. A learned potential (PET-OMat) chose its cut.", "The remaining notes are on the crystal's structure and ground state.", "The gap in r²SCAN is typically 20 to 30% too narrow, by our tests."], "caution": "Some of these results are doubtful; see the notes after them.", "values": {"mean_surface_energy_J_per_m2": null, "ionisation_energy_eV": null, "electron_affinity_eV": null}, "structure": {"cell": {"a": 5.753}, "sites": [["Cd", "3c", 0, 0.5, 0.5], ["Zn", "1a", 0, 0, 0], ["S", "4e", 0.2365, 0.2365, 0.2365]], "relaxed_in": "r²SCAN", "starting_structure": "a calculated one from the Materials Project", "slab": {"atoms": 96, "thickness_A": 15.8, "surface_cell": {"a": 8.14, "b": 18.19, "gamma": 77.1}}}, "ground_state": {"method": "r²SCAN", "program": "dft", "energy_above_hull_meV_per_atom": 13, "magnetic_order": "none"}, "notes_on_the_results": {"notes": ["As cut, the slab seems to have an electric field inside, from a polar cut or from charge that passes between its sides, and it wasn't relaxed. Another termination of this face needn't have one. Such a field tilts a slab's levels, and makes its energy depend on its thickness. So its figures are unreliable, and none is given as a value."], "on_the_method": {"known_error": "None applies, since it gives no value."}}, "run_times": {"this_property": ["The learned potential PET-OMat, first guess at the structure, which DFT may not use (8 atoms): 10 s on 4 vCPUs (Intel Xeon).", "The learned potential PET-OMat, screening and relaxations of candidate slabs, 4 runs (at most 128 atoms): from 37 s (1 face) to 4.2 min (9 faces) on 16 vCPUs, summing to 8.0 min.", "r²SCAN single point, 13 runs: from 13 s (16 atoms, 66 k-points) to 5.0 min (96 atoms, 21 k-points, cell with vacuum) on 16 vCPUs (AMD EPYC), summing to 27 min.", "r²SCAN single point, 10 runs: from 9 s (8 atoms, 72 k-points) to 78 s (8 atoms, 1,176 k-points) on 4 vCPUs, summing to 5.2 min.", "r²SCAN relaxation in a fixed cell, 2 runs (24 atoms, cell with vacuum, 4 steps): 24 s (6 k-points) and 43 s (9 k-points) on 4 vCPUs (Intel Xeon).", "r²SCAN relaxation in a fixed cell, 2 runs (cell with vacuum): 13 s (32 atoms, 9 k-points, 2 steps) and 21 s (40 atoms, 6 k-points, 4 steps) on 16 vCPUs (AMD EPYC).", "r²SCAN single point with band energies, 2 runs (cell with vacuum): 28 s (32 atoms, 16 k-points, bands at 20 k-points) and 50 s (40 atoms, 12 k-points, bands at 22 k-points) on 16 vCPUs (AMD EPYC).", "r²SCAN single point with band energies (8 atoms, 54 k-points, bands at 1 k-point): 6 s on 4 vCPUs (AMD EPYC).", "HSE06 single point, 3 runs: from 9 s (8 atoms, 54 k-points) to 53 s (24 atoms, 6 k-points, cell with vacuum) on 16 vCPUs (AMD EPYC), summing to 1.7 min.", "Together these used 11 vCPU-hours.", "These runs were for 6 cuts of its faces together."]}}